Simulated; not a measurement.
{"formula": "TaFeNiRh", "space_group": "Pmmm", "property": "magnetocrystalline anisotropy and orbital moments", "method": {"name": "r²SCAN with spin–orbit coupling, in the projected form, by second variation, summed by tetrahedra", "program": "dft", "known_error": "On 20 ferromagnetic metals in our tests, given their measured structures and orders, it had the measured easy direction for 16 and the anisotropy constant within a factor of two for 10, but another order can reverse its sign. r²SCAN has no unique form for spins that can tilt. On 60 random magnets with small cells, in the DFT code but with smearing, older PAW data and coarser k-meshes, the spin–orbit part in its multicollinear form, which we trust less, differed from the projected form's by a median of 21%, and had the other sign for 6. In the projected form, second variation came within 10% of self-consistent runs for 56 of the 58 of those that had both."}, "notes": ["The anisotropy field is 2K/M, the magnetic hardness is √(K/μ₀M²), and the bound on the energy product is for a coercivity as large as that field.", "With so heavy an element, second variation can be a third off a self-consistent result.", "The anisotropy is for 0 K, and includes the dipolar energy. We haven't tested the orbital moments against measurements.", "The remaining notes are on the crystal's structure and ground state.", "r²SCAN puts the magnetic metals Cr, Fe and Co too low in energy beside many of their compounds, so one that has been made can seem unstable, most of all where that element is among its competing phases.", "r²SCAN can give a metal moments that are too large, or that the real one lacks, and can choose the wrong order."], "structure": {"cell": {"a": 3.746, "b": 3.745, "c": 3.761}, "sites": [["Ta", "1a", 0, 0, 0], ["Fe", "1f", 0.5, 0.5, 0], ["Ni", "1g", 0, 0.5, 0.5], ["Rh", "1d", 0.5, 0, 0.5]], "relaxed_in": "r²SCAN", "starting_structure": "a calculated one from the Alexandria database"}, "values": {"anisotropy_constant_MJ_per_m3": 1.48, "anisotropy_energy_meV_per_magnetic_atom": 0.49, "easy_axis": "a", "hard_axis": "c", "direction_is_clear_of_the_k_point_error": true, "anisotropy_field_T": 9.0, "magnetic_hardness_parameter": 3.29, "bound_on_the_energy_product_kJ_per_m3": 34, "spin_magnetisation_T": 0.41, "orbital_moments_μB": {"spins along a": {"Ta": -0.025, "Fe": 0.055, "Ni": -0.005, "Rh": 0.01}, "spins along b": {"Ta": -0.029, "Fe": 0.043, "Ni": 0.005, "Rh": 0.008}}}, "ground_state": {"method": "r²SCAN", "program": "dft", "energy_above_hull_meV_per_atom": 42, "magnetic_order": "ferromagnetic"}, "notes_on_the_results": {"notes": ["Spin–orbit coupling is added to the collinear state by second variation. In r²SCAN the spin moments within atomic spheres are Ta −0.39, Fe 2.40, Ni 0.10, Rh 0.14 μB. The magnetic atoms are taken to be those of Fe.", "The easiest direction is a. Spins along b cost 0.49 meV per magnetic atom more, and along c, the hardest, 0.71. The barrier between the first two is K = 1.48 MJ/m³, to within about 0.07 from the k-points and how they are summed.", "In meV per magnetic atom, the energy along b less that along a is made of +0.47 from spin–orbit coupling in second variation with smearing, +0.02 from removing the smearing and +0.00 from the dipolar fields between the atoms (without a sample's shape). Half the change in each element's spin–orbit energy is Ta +0.26, Fe +0.22, Ni +0.05, Rh −0.30. That splits what two elements cause together equally between them, and would add up to the first part if second order were exact. Here the shares add up to +0.23, which is far from it, so they are at best a rough guide to which element causes the anisotropy.", "Orbital moments are means over a site's atoms, projected on orthogonalised (Löwdin) atomic orbitals, in second variation, and positive where parallel to the atom's spin.", "The dipolar part is summed over the spin density of the run without spin–orbit coupling. It leaves out each atom's field on itself, taking an atom to be all the points that lie nearest to it.", "In its projected form, r²SCAN sees the spin density only along the direction that is being tested, so a tilt of the spins away from that direction has no exchange field.", "The finest k-mesh has 18,522 points. The directions' energies are summed on it by tetrahedra, which have no smearing but converge more slowly with the k-mesh. The density, the spin and orbital moments and the elements' shares have a Gaussian smearing of 0.1 eV. The PAW data and the cutoff, of 561 eV, are the defaults of the DFT code."]}, "run_times": {"this_property": ["r²SCAN single point (4 atoms, 686 k-points, spin-polarised): 12 s on 4 vCPUs (Intel Xeon).", "NumPy and SciPy, dipolar sum over the spin density: 1 s on 4 vCPUs (Intel Xeon).", "r²SCAN single point with force-theorem magnetic anisotropy, continued from the converged state, 2 runs (4 atoms, 686 k-points, spin-polarised): 1.8 min (5,488-point k-mesh for the non-self-consistent bands) and 4.0 min (18,522-point k-mesh for the non-self-consistent bands) on 4 vCPUs (Intel Xeon).", "Together these used 24 vCPU-minutes."]}}